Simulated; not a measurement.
{"formula": "Mo5Cr4", "space_group": "I4/mmm", "property": "altermagnetism and spin splitting", "method": {"name": "r²SCAN", "program": "dft", "known_error": "Its classing of a given order agreed with a second analysis for all 137 antiferromagnets in our tests, so it is as sure as the calculated order and structure."}, "notes": ["In the calculated order, spins are opposed in all of the Cr–Cr pairs at 2.62 Å and in none at 2.99 Å. The real crystal's pattern can be another.", "The remaining notes are on the crystal's structure and ground state.", "r²SCAN puts the magnetic metals Cr, Fe and Co too low in energy beside many of their compounds, so one that has been made can seem unstable, most of all where that element is among its competing phases.", "r²SCAN can give a metal moments that are too large, or that the real one lacks, and can choose the wrong order."], "values": {"is_altermagnet": false, "largest_spin_moment_within_a_sphere_μB": 2.2, "best_other_order_less_best_altermagnet_meV_per_magnetic_atom": -117}, "structure": {"cell": {"a": 9.196, "c": 3.081}, "sites": [["Mo", "2a", 0, 0, 0], ["Mo", "8h", 0.3309, 0.3309, 0], ["Cr", "8i", 0.3375, 0, 0]], "relaxed_in": "r²SCAN", "starting_structure": "a calculated one from the Alexandria database"}, "ground_state": {"method": "r²SCAN", "program": "dft", "energy_above_hull_meV_per_atom": 131, "magnetic_order": "antiferromagnetic"}, "notes_on_the_results": {"notes": ["It isn't an altermagnet, since a translation takes one spin's atoms to the other's, which makes the two spins' bands the same at every k-point. Of the orders that were searched, the best altermagnet lies 117 meV per Cr higher. That compares the best order of each sort on the structure and k-points of the search's rougher runs, and so leaves out what each gains by relaxing."]}}